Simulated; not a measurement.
{"formula": "Tl2VF4", "space_group": "I4/mmm", "property": "magnetic ground state among collinear orders", "method": {"name": "r²SCAN+U (U = 1 eV on V)", "program": "dft", "known_error": "On oxides and halides with a U in our tests, it told rightly whether a magnet has a net moment or is an antiferromagnet in 158 of 184, missed measured ordered moments by 0.3 μB on average, and gave an order to 10 of 11 that really have none. Its competing phases and elements may have used any of our builds. Put on one zero, their energies agreed within 0.13 meV per atom in nine of ten, but about one magnetic run in fifty ended in another state."}, "notes": ["The moments are spins alone, and a site's is that within a sphere whose radius is about 0.4 of its atom's shortest bond.", "The values with spin–orbit coupling rest on a further run, with no atom moved and the spins started along c. All the others leave it out.", "In our tests on five chlorides and bromides, the gap in r²SCAN with a U was up to 1.5 eV too narrow. We have tested no fluoride, whose gap may be several eV too narrow.", "With spin–orbit coupling a gap in r²SCAN+U is usually too narrow, so it needn't be nearer the real one than the gap without."], "caution": "Some of these results are doubtful; see the notes after them.", "values": {"magnetic_order": "antiferromagnetic", "kind_of_order_is_decided_in_this_method": true, "net_moment_μB_per_formula_unit": 0.0, "site_moments_μB": {"V": [2.25, -2.25]}, "with_spin_orbit": {"sizes_of_spin_moments_μB": {"V": 2.24}}, "without_it_on_the_same_k_points": {"sizes_of_spin_moments_μB": {"V": 2.25}}, "list_of_orders": [{"order": "the ground state's order (spins opposed in all of the V–V pairs at 4.15 Å and half at 7.56 Å)", "energy_meV_per_magnetic_atom": -18.7}, {"order": "spins opposed in half of the V–V pairs at 4.15 Å and half at 7.56 Å", "energy_meV_per_magnetic_atom": -9.4}, {"order": "parallel spins", "energy_meV_per_magnetic_atom": 0}, {"order": "spins opposed in none of the V–V pairs at 4.15 Å and all at 7.56 Å", "energy_meV_per_magnetic_atom": 0.1}]}, "structure": {"cell": {"a": 4.147, "c": 13.941}, "sites": [["Tl", "4e", 0, 0, 0.3498], ["V", "2a", 0, 0, 0], ["F", "4c", 0, 0.5, 0], ["F", "4e", 0, 0, 0.1492]], "relaxed_in": "r²SCAN+U (U = 1 eV on V)", "starting_structure": "a calculated one from the Alexandria database"}, "ground_state": {"method": "r²SCAN+U", "program": "dft", "energy_above_hull_meV_per_atom": 31}, "notes_on_the_results": {"notes": ["By their coarse meshes of k-points, the list's energies can be several meV off.", "Spins are opposed in all of the V–V pairs at 4.15 Å and in none at 5.87 Å. The spins form alternating (110) layers, 2.9 Å apart. The pairs that F bridges at over 140° are V–F–V at 4.15 Å (180°), all opposed.", "This is the lowest state found from five collinear starts. The list's distances and energies, per V, are from rougher runs with fewer k-points, on the structure relaxed from parallel spins. With the two compared states relaxed and with the full k-points, this state lies 18.8 meV per V below parallel spins. The list leaves out the state without moments, which lies at +3124."]}}